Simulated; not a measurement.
{"formula": "La2Pd2Sn", "space_group": "P4/mbm", "property": "plasma frequency and Fermi velocity", "method": {"name": "r²SCAN", "program": "The DFT code and BoltzTraP2 26.3.1", "known_error": "In our tests on 28 metals, its plasma frequencies missed the measured ones by 13% in the median and were mostly too high, most of all in the magnets Fe and FeSn, at 1.7 and 2.6 times the measured."}, "notes": ["BoltzTraP2 interpolated the bands from 1440 irreducible k-points. The sums over the Fermi surface are at 300 K, without spin–orbit coupling. The plasma frequency is Drude's, unscreened. All electrons are taken to have one mean free path λ, which isn't calculated. Correlations that make electrons heavier are left out."], "values": {"plasma_frequency_eV": 3.55, "rms_fermi_velocity_1e5_m_per_s": 4.89, "resistivity_times_mean_free_path_1e-16_ohm_m2": 20.2, "lowest_plasma_frequency_eV": 3.18, "highest_plasma_frequency_eV": 4.2, "resistivity_times_mean_free_path_along_best_axis_1e-16_ohm_m2": 16.4, "resistivity_times_mean_free_path_along_worst_axis_1e-16_ohm_m2": 22.8}, "structure": {"cell": {"a": 7.899, "c": 3.972}, "sites": [["La", "4g", 0.1796, 0.6796, 0], ["Pd", "4h", 0.374, 0.874, 0.5], ["Sn", "2b", 0, 0, 0.5]], "relaxed_in": "r²SCAN", "starting_structure": "a calculated one from the Open Quantum Materials Database"}, "ground_state": {"method": "r²SCAN", "program": "dft", "energy_above_hull_meV_per_atom": 0, "magnetic_order": "none"}, "notes_on_the_results": {"notes": ["The plasma frequency is 3.18 eV in the ab plane and 4.20 along c, with a root mean square of 3.55. On their own k-mesh, these sums have 0.50 states per eV and atom at the Fermi level.", "The resistivity times λ is 22.8 × 10⁻¹⁶ Ω m² in the ab plane and 16.4 along c, with a harmonic mean of 20.2."]}, "run_times": {"this_property": ["r²SCAN single point with band energies (10 atoms, 180 k-points, bands at 42 k-points): 24 s on 4 vCPUs (AMD EPYC).", "r²SCAN single point with band energies, 9 runs (10 atoms, 180 k-points): from 16 s (bands at 96 k-points) to 33 s (bands at 720 k-points) on 16 vCPUs (AMD EPYC), summing to 3.3 min.", "BoltzTraP2, band interpolation and Boltzmann transport, 5 runs (10 atoms): from 3 s (9 bands, 42 irreducible k-points) to 16 s (10 bands, 1,440 irreducible k-points) on 4 vCPUs (AMD EPYC), summing to 34 s.", "Together these used 57 vCPU-minutes."]}}